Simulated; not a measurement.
{"material": "amorphous Ti₆₁Hf₃₁Pb₈ oxide", "nominal_atomic_percent": {"Hf": 10.62, "O": 65.75, "Pb": 2.74, "Ti": 20.89}, "how_its_cells_were_made": "The learned potential PET-MAD-S 1.6 cooled 6 melts of about 101 atoms (starting temperature 3700 to 4200 K) at 81 to 93 K/ps, with its pressure corrected to DFT's, to 45% of their starting temperature, and then to 300 K in a few ps. VASP, in r²SCAN+rVV10 without spin, then relaxed each glass's atoms and volume at 0 K. Springs kept the hot anions from pairing. So fast a quench leaves more disorder than a real glass has, and the composition may really crystallise or unmix.", "cell": "Number 1 of 6. One cell's values scatter about the glass's.", "atoms_in_the_cell": {"Hf": 11, "O": 67, "Pb": 3, "Ti": 21}, "structure": {"method": "A learned potential's quench, last relaxed in r²SCAN+rVV10 by our DFT code.", "cubic_cell_side_angstrom": 10.648, "positions_angstrom": {"Hf": [[8.45, 8.06, 8.43], [1.62, 9.13, 2.62], [10.37, 8.04, 5.46], [9.58, 6.55, 2.19], [3.92, 8.67, 0.39], [1.07, 4.65, 6.98], [9.54, 0.92, 3.16], [2.04, 1.82, 2.31], [9.7, 4.69, 9.95], [7.07, 5.17, 7.61], [6.76, 6.38, 0.21]], "O": [[3.35, 7.01, 9.83], [7.17, 3.53, 6.15], [5.63, 0.85, 8.6], [1.85, 9.06, 0.41], [1.69, 1.26, 0.26], [0.32, 6.53, 6.61], [9.49, 9.1, 7.02], [3.22, 7.93, 2.25], [4.65, 5.46, 3.29], [7.24, 9.58, 7.87], [7.85, 6.86, 6.89], [8.02, 1.44, 7.4], [8.3, 6.1, 9.33], [0.84, 0.23, 3.03], [2.09, 3.85, 2.52], [7.16, 9.85, 5.23], [3.15, 7.55, 7.24], [4.08, 9.89, 6.53], [2.77, 1.83, 4.17], [8.94, 7.41, 4.13], [9.81, 8.78, 9.89], [2.99, 4.91, 7.67], [5.27, 7.28, 1.15], [0.01, 5.89, 0.63], [2.01, 10.35, 8.7], [6.22, 8.06, 3.74], [3.52, 1.88, 9.22], [7.93, 0.18, 10.3], [8.1, 10.17, 2.39], [5.28, 5.66, 6.55], [9.47, 9.91, 4.58], [4.87, 3.57, 4.89], [7.2, 8.39, 10.06], [10.07, 0.15, 0.91], [8.28, 1.77, 4.67], [5.79, 3.55, 8.55], [10.4, 0.75, 9.01], [3.31, 10.59, 1.88], [5.52, 10.02, 0.72], [0.11, 2.54, 3.11], [2.24, 4.72, 5.18], [3.01, 4.02, 10.28], [2.67, 1.13, 6.68], [8.22, 5.11, 1.17], [5.37, 1.07, 3.58], [7.99, 7.69, 1.57], [10.15, 1.11, 6.29], [1.34, 8.02, 4.32], [6.05, 1.99, 0.54], [5.84, 6.26, 8.96], [8.21, 3.12, 10.04], [3.16, 9.83, 4.28], [1.16, 2.7, 7.91], [10.44, 8.36, 2.0], [5.43, 1.46, 6.05], [1.21, 9.47, 6.38], [3.87, 7.23, 4.83], [10.52, 3.66, 5.58], [5.79, 4.51, 0.4], [0.06, 5.52, 3.46], [0.68, 5.16, 8.91], [0.05, 2.99, 10.48], [9.03, 4.09, 7.72], [4.49, 9.41, 9.18], [3.88, 2.35, 1.37], [6.8, 3.45, 2.98], [8.62, 2.07, 1.6]], "Pb": [[1.27, 7.52, 8.82], [5.83, 8.21, 6.24], [2.35, 5.61, 1.15]], "Ti": [[6.33, 2.55, 4.46], [2.74, 8.64, 5.67], [8.49, 10.53, 6.3], [9.23, 1.65, 10.43], [4.09, 5.16, 5.09], [4.72, 7.22, 3.11], [3.83, 0.74, 5.07], [8.74, 9.27, 0.7], [6.37, 10.11, 9.59], [1.83, 2.76, 9.61], [0.9, 4.05, 3.92], [6.3, 2.15, 7.46], [0.8, 10.43, 10.27], [9.03, 2.82, 6.34], [4.91, 0.86, 1.78], [7.87, 8.91, 3.71], [4.05, 6.24, 8.17], [0.98, 0.66, 7.28], [3.76, 0.22, 8.16], [4.73, 3.1, 10.33], [7.27, 3.36, 1.22]]}}, "density": {"method": "The volume that VASP's r²SCAN+rVV10 gave after the learned potential's quench.", "known_error": "It was 4% from the measured density (root mean square) in 45 oxide glasses and dense films.", "g_per_cm3": 6.41}, "thermal_conductivity": {"method": "Calculated by the harmonic theory of Allen and Feldman, in r²SCAN+rVV10 without spin, by our plane-wave PAW DFT code. That relaxed the cell's atoms again at its volume, to 0.003 eV/Å, and found its force constants by perturbation theory, at 500 eV and Γ. They were interpolated to 4×4×4 wavevectors, with the long-ranged forces of the Born charges. A mode's diffusivity sums its couplings to the others by the heat flux, and we gave that sum's delta function a Gaussian's standard deviation of 1.1 meV, which is four spacings of the lower half of the modes. The modes have Bose–Einstein statistics, and the structure is frozen at every temperature. Anharmonicity, the long free paths of sound waves, any electrons' heat and a film's interfaces are left out.", "known_error": "It usually reads low, and it failed its check on films. For about 55 bulk oxide glasses at room temperature, it gave a median 0.8 of the measured value, and 0.65 to 1.1 for eight in ten. About a quarter of those were measured as diffusivities, which we multiplied by our own heat capacities. For 19 oxide and nitride films the median was 0.8 too, but that range was 0.5 to 1.6, and it predicted the changes between one laboratory's films no better than assuming none. In–Zn and In–Ga–Zn oxides read 0.45 to 0.75, and no oxide of Hf or Zr could be checked. Other temperatures are nearly unchecked, and the cold values can be much lower still, as Si₃N₄'s was at 100 K.", "at_300_k_w_per_m_k": 0.958, "along_x_y_and_z_at_300_k_w_per_m_k": [1.0, 0.915, 0.957], "by_temperature_w_per_m_k": {"100 K": 0.413, "150 K": 0.616, "200 K": 0.769, "250 K": 0.88, "300 K": 0.958, "400 K": 1.06, "500 K": 1.11, "600 K": 1.14}}, "dielectric_response": {"method": "Perturbation theory in r²SCAN+rVV10 by our DFT code, on a shifted 2×2×2 mesh, with the ions' part from the harmonic modes at Γ. One soft mode can dominate that part in a cell.", "known_error": "These weren't themselves checked against measurements. In 356 oxide cells both constants were a median 2% above those of a method in VASP, whose static constant erred by about 25% against measured oxides. That one was 1.6 to 1.8 times too high for five of nine films with much La or Zr, and only 0.4 to 0.6 of the four highest measured constants, those of Nb₂O₅, SrTa₂O₆, LaLuO₃ and a bismuth borate.", "electronic_dielectric_constant": 5.34, "static_dielectric_constant": 33.1, "mean_born_charges_e": {"Hf": 5.38, "O": -2.65, "Pb": 3.41, "Ti": 5.16}}, "run_times": ["r²SCAN+rVV10 relaxation, perturbation theory with a field and Allen–Feldman sums in our DFT code (102 atoms): 686 s on 16 vCPUs (AMD EPYC)."]}